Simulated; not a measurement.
{"reaction": "CoCl2 + NH3 → CoCl(NH2) + HCl", "what": "Exchange of Cl in cobalt dichloride with NH3, in the gas", "ligands": {"NH2": "amido"}, "about": "Each species is calculated as one uncharged molecule in vacuum, in its lowest form found, whatever its form in a real solid, liquid or vapour. Molecules are chosen to fill series, and some have never been made.", "series": ["Exchange of Cl in MCl2 with NH3, in the gas", "Exchange of X in CoX2 with NH3, in the gas", "Exchange of Cl in CoCl2 with a co-reactant, in the gas"], "method": {"program": "The DFT code, in Gaussian basis sets, with all electrons and scalar relativity (X2C).", "structures": "Shapes, conformers and spins were searched with the learned potential OrbMol-v2. The lowest few of each spin were then relaxed in PBE0-D3(BJ), which also gave the harmonic vibrations. That used x2c-TZVPPall on C and H, and the energies' basis on other atoms.", "energies": "Single points on those structures, each with a search for lower electronic states, in x2c-TZVPPall (quadruple zeta from K on) with added diffuse functions, and with no counterpoise correction. Open shells are unrestricted, and so is a singlet where that lowers it. Each species has the spin that is lowest in ωB97M-V, which is the main method. ωB97M(2) is a double hybrid. Its second-order term can fail badly for a partly filled d shell, above all in the first row.", "CCSD(T)": "On restricted Hartree–Fock orbitals, in x2c-TZVPPall, plus MP2's change on going to x2c-QZVPPall with added diffuse functions. Hf to Hg instead have cc-pwCVTZ-PP and cc-pwCVQZ-PP, with core potentials. The valence is correlated, with any shells just under it, and the rest is frozen. It isn't extrapolated to a complete basis.", "thermal_terms": "An ideal gas at 1 bar, of rigid rotors with PBE0-D3(BJ)'s unscaled harmonic vibrations. The entropy of modes under about 100 cm⁻¹ is damped by Grimme's formula. Only one conformer counts, so entropies and free energies of floppy molecules are rough. All the methods share these terms, and the spin–orbit shift.", "charges_and_bond_orders": "Intrinsic charges and spin populations come from the DFT code's own form of intrinsic atomic orbitals, and bond orders are Wiberg–Mayer indices in similar orbitals.", "spin_orbit_coupling": "Only degenerate radicals' first-order lowering is counted, from their PBE0 orbitals, or for a free atom from the DFT code's built-in PBE atom."}, "check_against_measurements": "This reaction counts as unchecked, as the check had too few cases like it. On 30 measured exchange enthalpies (nearly all the mean, per ligand, of replacing all of a centre's halides, methyls or hydrides with HF or water), ωB97M-V is off by a mean of 5 kJ/mol (11%), and passes the marks that were set beforehand.", "check_of_the_search": "Of 139 random reactions that were searched again, with 2.5 times the effort and other random starts, 0 of 263 species and 2 of 32 saddles came out over 4 kJ/mol lower. The largest fall in a barrier was 41 kJ/mol (13%). The reaction enthalpies moved by a mean of 0.1 kJ/mol (0.04%). That leaves out 1 whose repeat hadn't ended.", "doubts": ["Some of these results are doubtful; see the notes after them."], "products_less_reactants": {"enthalpy_at_298_K_kJ_per_mol": {"ωB97M-V": 103.5, "PBE0-D3(BJ)": 100.8, "r²SCAN-D4": 96.1, "ωB97M(2)": 99.1, "CCSD(T)": 101.4}, "agreement": "The 5 values agree on its sign. They span 7 kJ/mol, or 7% of ωB97M-V's.", "its_parts_kJ_per_mol": {"ωB97M-V electronic energy": 110.0, "spin–orbit shift": 6.2, "PBE0-D3(BJ) zero-point energy": -12.2, "heating to 298 K": -0.4}, "PBE0-D3(BJ)_entropy_at_298_K_J_per_mol_K": 14, "ωB97M-V_Gibbs_energy_at_1_bar_kJ_per_mol": {"298 K": 99, "500 K": 96, "700 K": 93}, "D3(BJ)_dispersion's_part_of_PBE0's_value_kJ_per_mol": 0.0}, "barrier": {"path": "One step, in the reactant's spin, in which one molecule of the co-reactant binds to the centre, and passes a hydrogen to the leaving ligand's donor atom. No other mechanism was searched, and one may be faster. Any complex of the two reactants isn't calculated here. Where a Lewis acid meets a base such as NH3 or H2O, the barrier from their complex can be higher by 100 kJ/mol or more.", "no_result": "The search ended on a saddle point, at 84 kJ/mol from the separate reactants in ωB97M-V's enthalpy, but there the moving hydrogen is 3.6 Å from the N that it leaves or joins, with almost no bond to it. So that is the top of a whole molecule's turning or parting, and isn't taken as this step's barrier. The transfer itself may have no saddle, or one that was missed."}, "species": [{"species": "CoCl2", "name": "cobalt dichloride", "formula": "Cl2Co", "spin": "quartet", "⟨S²⟩_in_ωB97M-V": 3.762, "spins_tried": ["doublet", "quartet"], "starts_relaxed": {"by the learned potential": 14, "by DFT, until clearly higher": 7}, "in_PBE0-D3(BJ)": {"bonds_to_the_centre": [{"ligand": "Cl", "count": 2, "distances_Å": {"Co–Cl": 2.078}, "bond_order": 0.7, "relaxed_force_constant_N_per_m": 259, "ligand's_intrinsic_charge_e": -0.57}], "angles_degrees": {"Cl–Co–Cl": [180]}, "centre's_charge_e": {"intrinsic": 1.14, "Bader": 1.13}, "centre's_intrinsic_spin_population": 2.72, "dipole_moment_D": 0.0, "highest_filled_level_eV": -8.91, "orbital_gap_eV": 5.1, "zero_point_energy_kJ_per_mol": 6.2, "entropy_at_298_K_J_per_mol_K": 286, "strongest_harmonic_infrared_bands_[cm⁻¹,km/mol]": [[517, 136]], "atoms_Å": "Co 0.000 0.000 0.000; Cl 1.914 -0.269 0.765; Cl -1.914 0.269 -0.765"}}, {"species": "NH3", "name": "ammonia", "formula": "H3N", "smiles": "N", "spin": "singlet"}, {"species": "CoCl(NH2)", "name": "amidochlorocobalt", "formula": "H2ClCoN", "spin": "quartet", "⟨S²⟩_in_ωB97M-V": 3.762, "spins_tried": ["doublet", "quartet"], "electronic_energies_of_other_low_spins_over_this_one_kJ_per_mol": {"broken-symmetry doublet (a mixture of spins, with ⟨S²⟩ = 1.65 in ωB97M-V)": {"ωB97M-V": 93.0, "PBE0-D3(BJ)": 82.5, "r²SCAN-D4": 58.9, "ωB97M(2)": 76.7}}, "starts_relaxed": {"by the learned potential": 30, "by DFT, until clearly higher": 10}, "in_PBE0-D3(BJ)": {"bonds_to_the_centre": [{"ligand": "Cl", "count": 1, "distances_Å": {"Co–Cl": 2.118}, "bond_order": 0.57, "relaxed_force_constant_N_per_m": 182, "ligand's_intrinsic_charge_e": -0.65}, {"ligand": "NH2", "count": 1, "distances_Å": {"Co–N": 1.79}, "bond_order": 0.82, "relaxed_force_constant_N_per_m": 371, "ligand's_intrinsic_charge_e": -0.5}], "angles_degrees": {"Cl–Co–N": [172]}, "centre's_charge_e": {"intrinsic": 1.15, "Bader": 1.13}, "centre's_intrinsic_spin_population": 2.73, "dipole_moment_D": 3.33, "highest_filled_level_eV": -7.46, "orbital_gap_eV": 4.47, "zero_point_energy_kJ_per_mol": 66.7, "entropy_at_298_K_J_per_mol_K": 306, "strongest_harmonic_infrared_bands_[cm⁻¹,km/mol]": [[381, 38], [422, 144], [610, 38], [717, 105], [3576, 34]], "atoms_Å": "Co 0.000 0.000 0.000; Cl -1.651 1.239 -0.471; N 1.292 -1.215 0.241; H 1.353 -2.126 -0.186; H 2.090 -1.080 0.846"}}, {"species": "HCl", "name": "hydrogen chloride", "formula": "HCl", "smiles": "Cl", "spin": "singlet"}], "notes_on_the_results": {"doubts": ["CCSD(T) is unsure for CoCl(NH2), whose T1 diagnostic is 0.080."]}, "run_times": ["search over shapes, conformers and spins, with the learned potential OrbMol-v2, 4 runs (2 to 5 atoms): 9 to 21 s each on 4 vCPUs (AMD EPYC).", "PBE0-D3(BJ) relaxations and vibrations, in the DFT code, 4 runs (2 to 5 atoms): 4 to 1,685 s each on 4 vCPUs (AMD EPYC).", "single points in four functionals, with PBE0's charges and bond orders, in the DFT code, 6 runs (2 to 7 atoms): 8 to 162 s each on 4 vCPUs (AMD EPYC).", "CCSD(T) in a triple-zeta basis, and MP2 in a quadruple-zeta one, in the DFT code, 3 runs (2 to 4 atoms): 3 to 91 s each on 4 vCPUs (AMD EPYC).", "CCSD(T) in a triple-zeta basis, and MP2 in a quadruple-zeta one, in the DFT code, 2 runs (5 to 7 atoms): 568 to 683 s each on 8 vCPUs (AMD EPYC).", "search for the saddle point, with the learned potential OrbMol-v2, 2 runs (7 atoms): 171 to 217 s each on 4 vCPUs (AMD EPYC).", "PBE0-D3(BJ) saddle search and vibrations, in the DFT code (7 atoms): 861 s on 4 vCPUs (AMD EPYC)."]}